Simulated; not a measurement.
{"formula": "KTl2SrBr5", "space_group": "Cmc2_1", "property": "Bader charges", "method": {"name": "r²SCAN+rVV10, with Bader's analysis of the density", "program": "our DFT code", "known_error": "In our tests on over 100 crystals, our DFT code's and VASP's mean charges of an element differed by 0.01 e in the median, and by about 0.3 e at most, in perchlorates, where our DFT code's match a calculation with all the electrons."}, "notes": ["Sites are numbered by element in the order of the structure's list, and are given only where an element's atoms differ by 0.05 e or more.", "A Bader charge is not an oxidation state: in a salt it's usually smaller, and in an alloy it also counts how the atoms share the space.", "Our own script averages the atoms' charges, and gives any maximum of the density on a bond between two like atoms of a non-metal or metalloid to those atoms.", "The values leave out spin–orbit coupling.", "The remaining notes are on the crystal's structure and ground state.", "Without spin–orbit coupling, the gap in r²SCAN+rVV10 of a halide of Tl or Pb is typically about 10% too narrow.", "With spin–orbit coupling a gap in r²SCAN+rVV10 is usually too narrow, so it needn't be nearer the real one than the gap without."], "caution": "The crystal's structure or ground state is in some doubt; see the notes after the results.", "values": {"mean_charges_e": {"K": 0.83, "Tl": 0.69, "Sr": 1.58, "Br": -0.76}, "charges_of_unlike_sites_e": {"Br1": -0.7, "Br2": -0.76, "Br3": -0.8, "Br4": -0.77, "Br5": -0.76}, "mean_basin_volumes_Å3": {"K": 21.6, "Tl": 33.8, "Sr": 19.4, "Br": 41.9}}, "structure": {"cell": {"a": 4.467, "b": 19.394, "c": 15.277}, "sites": [["K", "4a", 0, 0.0517, 0], ["Tl", "4a", 0, 0.3667, 0.154], ["Tl", "4a", 0, 0.4279, 0.7942], ["Sr", "4a", 0, 0.2599, 0.406], ["Br", "4a", 0, 0.0117, 0.6849], ["Br", "4a", 0, 0.1094, 0.4537], ["Br", "4a", 0, 0.2148, 0.0379], ["Br", "4a", 0, 0.251, 0.7684], ["Br", "4a", 0, 0.4121, 0.3656]], "relaxed_in": "r²SCAN+rVV10", "starting_structure": "a calculated one from the Alexandria database"}, "ground_state": {"method": "r²SCAN+rVV10", "program": "our DFT code", "energy_above_hull_meV_per_atom": 75, "magnetic_order": "none"}, "notes_on_the_results": {"notes": ["The basins leave out 4% of the cell, where the density is under 0.001 electrons per bohr³.", "The remaining notes are on the crystal's structure and ground state.", "The crystal's relaxation moved far from the starting structure."]}, "run_times": {"this_property": ["Our DFT code, r²SCAN+rVV10 single point with Bader charges (18 atoms, 80 k-points): 36 s on 16 vCPUs (Intel Xeon)."]}}